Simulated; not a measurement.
{"formula": "LaY2Cu", "space_group": "P4mm", "property": "optical response and colour of a metal", "method": {"name": "r²SCAN", "program": "dft", "known_error": "In our tests on 21 metals, its reflectance near 633 nm missed the measured one by 4 percentage points in the median, but by 19 to 28 in copper, TiN and AuAl₂, and in an earlier test by 38 in VN."}, "notes": ["The spectrum is that of independent particles, without local fields or spin–orbit coupling. The free electrons' damping isn't calculated, but taken as 0.1 eV. The transitions between bands are smeared by 0.1 eV, and their lifetimes, which would smooth peaks and dips, are left out.", "A reflectance is a flat surface's at normal incidence, and the colour is that of its mirror reflection in daylight. They and ε are means over polarisations. The film is free-standing and has that mean ε, and the sunlight is AM1.5G. The sphere is far smaller than the wavelength, and a value for a range is a mean over photon energy.", "r²SCAN puts the filled d bands of Cu too high, so any transitions from them begin too low, in a true metal by some tenths of an eV. These are the figures of the magnetic order that is given, and can change much with that order. The plasma energy and colour can be far off if the moments are false. r²SCAN misplaces the f levels of La, so the transitions from or to them are unreliable.", "The lowest plasmon is taken as the first energy at which ε₁ rises through zero with an ε₂ under 2, or under 5 if that zero is sharp. The strongest peak of energy loss can lie far higher. Over 8 eV ε₁ often grazes zero, so the plasmon can be many eV wide, and another zero could have counted. Its energy hasn't been tested against measurement.", "The remaining notes are on the crystal's structure and ground state.", "r²SCAN can give a metal moments that are too large, or that the real one lacks, and can choose the wrong order."], "values": {"unscreened_plasma_energy_of_free_electrons_eV": 2.84, "least_unscreened_plasma_energy_over_polarisations_eV": 1.4, "polarisation_of_plasmon_and_onset": "across c", "lowest_plasmon_eV": 11.4, "interband_onset_eV": null, "reflectance_percent": {"450 nm": 49, "550 nm": 53, "633 nm": 57, "650 nm": 58}, "permittivity_at_633_nm": {"ε1": -5.3, "ε2": 14}, "interband_ε2": {"0.5 eV": 53, "0.75 eV": 48, "1 eV": 43, "1.25 eV": 30, "1.5 eV": 22, "2 eV": 14, "3 eV": 9.8, "5 eV": 5.5}, "plasmonic_quality_−ε1/ε2_at_633_nm": 0.38, "colour_CIELAB": {"L*": 78, "a*": 1, "b*": 3, "C*": 3}, "sunlight_absorbed_by_an_opaque_piece_percent": 40, "daylight_through_a_10_nm_film_percent": 32, "width_of_hyperbolic_range_eV": 0.0, "absorption_of_a_small_sphere_in_water_um2_per_um3": {"400 to 700 nm": 22, "700 to 1350 nm": 5.6}, "mean_interband_ε2_from_800_to_2500_nm": 38}, "structure": {"cell": {"a": 3.6, "c": 8.898}, "sites": [["La", "1a", 0, 0, 0], ["Y", "1a", 0, 0, 0.3878], ["Y", "1b", 0.5, 0.5, 0.6714], ["Cu", "1b", 0.5, 0.5, 0.2198]], "relaxed_in": "r²SCAN", "starting_structure": "a calculated one from the Alexandria database"}, "ground_state": {"method": "r²SCAN", "program": "dft", "energy_above_hull_meV_per_atom": 80, "magnetic_order": "ferromagnetic"}, "notes_on_the_results": {"notes": ["The free electrons' plasma energy is 2.84 eV (3.3 across c and 1.4 along c). The plasmon is given for light polarised across c, where the crystal conducts best. With the transitions between bands, the lowest plasmon lies at 11.40 eV, where that polarisation's ε₁ rises through zero and ε₂, with the free electrons' part, is 0.45.", "For light polarised across c, the ε₂ of the transitions between bands is already over 1 at 0.3 eV, the lowest energy that is looked at, so no onset is given. A clear window, in which it stays under 1 just above the plasmon, is looked for only where the plasmon lies under 5 eV.", "At 633 nm, depending on the polarisation, it reflects 55% across c and 61% along c, a contrast of 6 points.", "The absorption of a small sphere of it in water has no strong, clear peak between 0.5 and 5 eV, but rises to 91 μm² per μm³ by 5 eV. The sphere's plasmon needs ε₁ near −3.5 and a small ε₂.", "From 0.3 eV, the lowest energy that is looked at, to 1.03 eV, ε₁ is negative for one polarisation and positive for another. But to count as hyperbolic it has to be larger in size than ε₂ in both, and no such range is 0.05 eV wide. Within that stretch it comes nearest at 0.52 eV, where ε is −37 + 56i across c and 35 + 52i along c."]}, "run_times": {"this_property": ["r²SCAN single point with independent-particle optics (4 atoms, 1,936 k-points, 484-point k-mesh for the optics, 82 bands, k·p interpolation between the k-points, spin-polarised): 2.8 min on 4 vCPUs (Intel Xeon)."]}}